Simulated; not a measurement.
{"film": "amorphous In–Ga–Zn oxide (In:Ga:Zn = 3:1:1)", "defect": "one added H", "method": "Plane-wave PAW DFT in VASP 6.6.1, with the potentials In_d, Ga_d_GW, Zn, O and H, at 450 eV, in a periodic amorphous cell of about 72 metal atoms, made self-consistent at the one k-point (¼, ¼, ¼). Each run begins with a rough one in PBEsol, which in a charged cell gives a BRMIX warning, as it starts from neutral atoms. Every run is a single point at a structure that r²SCAN relaxed in our DFT code, in a cell that a learned potential had quenched. A defect's structure is a minimum from a search about one site. It needn't be the lowest there, nor its charge the stable one. The cell has one defect for about 100 O, and a uniform background cancels any charge. Its O are matched to the perfect film's by the least movement, which also names any vacant site, and a distance from the defect is from the nearest of that site and its H. r²SCAN and LAK are meta-GGAs, and HSE06 is a screened hybrid. A quadrupole coupling, as NMR sees it, is C_Q = eQV_zz/h, where V_zz is the largest principal value in size of the electric field gradient at the nucleus, with the atoms at rest and no spin. η is that tensor's asymmetry, from 0 to 1, and near 1 the sign of C_Q means little. Q is 2.85783 for ²H, −25.58 for ¹⁷O, 772 for ¹¹⁵In, 107 for ⁷¹Ga and 122 for ⁶⁷Zn, in mb (Pyykkö, Mol. Phys. 116, 1328, 2018), the last good to 8%. The cores are frozen, so their polarisation is left out. The atoms described are any H, any hydroxyl's O, the nearest metal to any H on metal and, where electrons are trapped, the nearby metal or pair of metals whose spheres gain most s electrons in r²SCAN. Beside an H, those must also match the metals that hold the electrons in our DFT code. If that leaves no O or no metal, the most changed one is added, which is that within 4 Å whose 1s level the defect moves most, up or down. In, Ga and Zn count as bonded to O within 2.65, 2.35 and 2.5 Å, and to H within 2.45, 2.2 and 2.25, and H to O within 1.3.", "film's_making": "The film is modelled by 8 cubic, periodic and stoichiometric cells of 168 atoms, with no surface and no hydrogen of their own. A learned potential cooled each from a melt, at 10 K/ps from 1,900 to 700 K, at no pressure. r²SCAN relaxed the cells to zero pressure, though a cube keeps a shear stress of about 1 GPa, and aged them: it put a vacancy (neutral, and +2) or a proton at each O, or a hydride beside each metal atom, relaxed, undid that and relaxed again, and kept any form that was over 0.04 eV lower with no O–O or metal–metal bond. A wider search can still find lower ones. A sputtered or ALD film isn't made so, and its structure may differ.", "known_errors": "Against PySCF's r²SCAN with all electrons in 11 small molecules, the gradients at In, Ga and Zn were on average 10 to 12% too small with the usual potentials, and 2 to 4% with semicore ones, which free the next s and p shells. With either they were about 4% too small at O, and 3% too large at H. In four cells of amorphous InGaZnO₄, semicore potentials raised In's by 10%, Ga's by 9% and Zn's by 4%. No value here is corrected for that. In five defects' cells with the usual potentials, a cutoff of 600 eV or four k-points moved an element's in r²SCAN by under 1% on average. No larger cell was tried, and no second code has repeated a film.", "lab_check": "Against seven measured couplings of Zn, Ga and O in crystalline oxides and hydroxides, r²SCAN's median miss was 20%, which misses our bar of 15%, LAK's 20% and HSE06's 18%. r²SCAN's were 20 to 26% too small at three Ga, 43% at the one Zn, and up to 17% too large at three O. With semicore potentials, which we tried afterwards, its median miss was 18%. We found none at In or H, or in a film.", "series": "Quadrupole couplings: added H atoms in amorphous In–Ga–Zn oxide (In:Ga:Zn = 3:1:1)", "cell": {"name": "cell 2, site 106", "atoms_with_no_defect": "In42 Ga14 Zn14 O98", "side_Å": 12.91, "film's_density_g/cm³": 6.27}, "charge": "+1", "hydrogen_is": "a hydroxyl", "atoms_within_4_Å_of_the_defect_or_described_below,_by_their_numbers_in_this_cell,_xyz_in_Å": "H 168: 0.00 0.00 0.00; O 106: 0.69 -0.30 -0.62; O 94: -2.09 -0.16 -0.58; O 71: 0.02 -1.30 1.86; In 13: -0.79 -1.30 -1.88; O 98: 0.18 2.43 -0.02; In 29: 1.91 -1.34 0.78; In 33: 0.98 1.63 -1.75; O 154: -0.92 0.69 -2.61; O 111: 2.23 0.80 1.65; In 17: -1.70 2.40 0.91; Ga 53: 1.33 2.36 1.45; Zn 63: -0.79 -2.88 0.96; O 146: -2.38 0.78 1.93; In 37: -0.89 0.14 3.22; Ga 44: -3.23 -1.11 0.53; O 120: -0.99 -3.24 -0.92; Ga 42: -2.78 1.11 -1.92; O 155: 0.02 2.29 2.78; O 163: 3.11 2.01 -0.79; O 165: 0.72 -1.84 -3.25; O 99: 3.72 -0.85 -0.17; O 102: -2.50 2.79 -1.03; O 164: 2.29 -3.16 -0.31; O 83: 2.27 0.87 -3.12; O 107: -2.64 -2.59 1.48", "nuclei": [{"nucleus": "²H of atom 168", "is": "a hydroxyl's H", "neighbours_(and_how_many_O_each_metal_has)": "nearest O at 0.975 and 2.18 Å; its O has In at 2.13 Å (6 O), In at 2.18 Å (6 O), In at 2.25 Å (6 O)", "C_Q_MHz": {"r²SCAN": 0.267, "LAK": 0.267, "HSE06": 0.27}, "η": {"r²SCAN": 0.01, "LAK": 0.01, "HSE06": 0.01}}, {"nucleus": "¹⁷O of atom 106", "is": "a hydroxyl's O", "neighbours_(and_how_many_O_each_metal_has)": "In at 2.13 Å (6 O), In at 2.18 Å (6 O), In at 2.25 Å (6 O); H at 0.975 Å", "from_the_defect_Å": 0.98, "in_the_perfect_film": "In at 2.03 Å (6 O), In at 2.06 Å (6 O), In at 2.09 Å (6 O)", "moved_from_there_Å": 0.37, "in_the_perfect_film_in_r²SCAN": {"C_Q_MHz": 4.93, "η": 0.35}, "C_Q_MHz": {"r²SCAN": -5.61, "LAK": -6.04, "HSE06": -5.49}, "η": {"r²SCAN": 0.14, "LAK": 0.11, "HSE06": 0.15}}, {"nucleus": "¹¹⁵In of atom 29", "is": "the most changed metal within 4 Å", "neighbours": "O at 2.11, 2.13, 2.16, 2.16, 2.17 and 2.33 Å; nearest metal Zn at 3.11 Å", "from_the_defect_Å": 2.46, "in_the_perfect_film": "O at 2.03, 2.15, 2.18, 2.21, 2.22 and 2.29 Å; nearest metal Zn at 3.10 Å", "moved_from_there_Å": 0.12, "in_the_perfect_film_in_r²SCAN": {"C_Q_MHz": 193, "η": 0.28}, "C_Q_MHz": {"r²SCAN": -151, "LAK": -150, "HSE06": -161}, "η": {"r²SCAN": 0.71, "LAK": 0.7, "HSE06": 0.66}}], "other_atoms_within_4_Å": {"columns": "the atom (and its neighbours), its distance from the defect in Å, C_Q in MHz in the perfect film in r²SCAN, the same here in r²SCAN, LAK and HSE06, and η here in r²SCAN", "rows": ["O 94 (InGa2) 2.18 3.75 3.80 3.57 3.98 0.61", "O 71 (In2Zn2) 2.27 -3.31 -3.21 -3.03 -3.39 0.57", "In 13 (6 O) 2.42 83 126 126 134 0.94", "O 98 (In2Ga, was In2GaZn) 2.44 2.74 3.38 3.16 3.58 0.73", "In 33 (6 O) 2.58 269 -291 -291 -306 0.70", "O 154 (In3Ga) 2.85 2.02 -1.48 -1.46 1.53 0.92", "O 111 (In3Ga) 2.88 -3.19 -3.21 -3.09 -3.29 0.33", "In 17 (5 O) 3.07 -271 -212 -210 -224 0.62", "Ga 53 (4 O) 3.08 -20.5 -18.6 -18.7 -19.4 0.36", "Zn 63 (4 O) 3.13 22.0 21.6 21.9 21.8 0.50", "O 146 (In2Zn) 3.16 4.29 4.23 3.97 4.44 0.54", "In 37 (6 O) 3.34 207 202 202 212 0.73", "Ga 44 (4 O) 3.45 -13.6 -13.0 -13.2 -13.2 0.55", "O 120 (In3Zn) 3.51 3.57 3.56 3.34 3.76 0.39", "Ga 42 (5 O) 3.55 17.4 14.7 14.8 15.3 0.49", "O 155 (In2Ga2) 3.61 4.43 4.34 4.12 4.48 0.57", "O 163 (In3Zn) 3.79 1.69 1.96 1.88 2.00 0.11", "O 165 (In2Ga) 3.80 -3.51 3.48 3.25 3.68 0.91", "O 99 (In4) 3.82 2.94 2.58 2.42 2.74 0.63", "O 102 (In2GaZn) 3.89 1.66 -1.75 -1.67 -1.82 0.90", "O 164 (In4) 3.91 1.31 1.32 1.27 1.34 0.73", "O 83 (In3) 3.95 3.58 4.32 3.87 4.64 0.58", "O 107 (Ga2Zn) 3.98 4.80 4.79 4.52 4.96 0.64"]}, "run_times": ["r²SCAN ground state, with core levels and field gradients, in VASP, 2 runs (168 to 169 atoms): 664 to 716 s each on 16 vCPUs (AMD EPYC, Intel Xeon).", "LAK ground state, with core levels and field gradients, in VASP (169 atoms): 868 s on 16 vCPUs (Intel Xeon).", "HSE06 ground state, with core levels and field gradients, in VASP (169 atoms): 3,928 s on 16 vCPUs (AMD EPYC)."]}